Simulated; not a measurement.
{"formula": "Sn2O(SO4)", "space_group": "P-42_1c", "property": "phonon spectrum", "method": {"name": "harmonic phonons by finite displacements in r²SCAN", "program": "The DFT code for the forces and phonopy 4.13 for the interpolation, with our own scripts for the force constants and sums", "known_error": "In our tests of r²SCAN on insulators without moments, the highest optical frequency at Γ, without any longitudinal shift, was typically 1.3% from the measured one (91 crystals) and the entropy at 298 K 1.2% (62), with nine in ten within about 6 and 4%, but one soft polar mode was 30% too low."}, "notes": ["The force constants are from frozen waves at 6 distinct wavevectors, on a superlattice that is at least 17 Å across.", "The LO–TO splitting is from Born charges and ε∞ found by perturbation theory with r²SCAN.", "The optical frequencies at Γ are without the shift of the longitudinal modes.", "The sums over the modes are given whether or not the crystal survives to each temperature, and leave out anharmonicity and thermal expansion.", "An instability between the calculated wavevectors could be missed, as could a weak one to a uniform strain.", "The Debye temperature is that of a Debye spectrum with the same mean frequency, and can lie far from the usual one, which rests on the sound waves.", "The dispersion's lines are in the reciprocal axes of the conventional cell, and run from Γ up to the wave that doubles the primitive cell. A point with * is interpolated, which is least sure for the lowest branches, and can make a real mode imaginary. At ζ = 0 the longitudinal modes have their shift for that direction. Only the lowest and the highest modes are listed, and … stands for the rest.", "The values leave out spin–orbit coupling.", "The remaining notes are on the crystal's structure and ground state.", "The gap in r²SCAN is typically 20 to 30% too narrow, by our tests."], "caution": "The crystal's structure or ground state is in some doubt; see the notes after the results.", "structure": {"cell": {"a": 10.979, "c": 8.974}, "sites": [["Sn", "8e", 0.005, 0.1618, 0.1337], ["Sn", "8e", 0.0154, 0.2896, 0.757], ["S", "8e", 0.2072, 0.7925, 0.5078], ["O", "8e", 0.0169, 0.1266, 0.8881], ["O", "8e", 0.102, 0.8322, 0.5989], ["O", "8e", 0.1521, 0.321, 0.438], ["O", "8e", 0.1583, 0.7151, 0.0055], ["O", "8e", 0.1653, 0.1871, 0.65]], "relaxed_in": "r²SCAN", "starting_structure": "a calculated one from the Materials Project"}, "values": {"has_imaginary_modes": false, "highest_frequency_cm-1": 1164, "optical_frequencies_at_gamma_cm-1": [24, 44, 45, 46, 46, 52, 52, 55, 55, 62, 63, 63, 63, 63, 70, 71, 71, 71, 73, 75, 77, 79, 80, 82, 82, 86, 86, 91, 92, 92, 94, 95, 95, 95, 99, 99, 100, 100, 106, 106, 106, 106, 108, 112, 114, 114, 114, 115, 118, 118, 118, 119, 122, 122, 123, 124, 126, 126, 126, 129, 130, 130, 132, 136, 140, 141, 146, 146, 167, 170, 170, 175, 175, 176, 177, 178, 179, 179, 181, 183, 187, 188, 188, 200, 202, 218, 218, 223, 228, 247, 248, 248, 256, 298, 298, 307, 307, 311, 311, 347, 352, 391, 393, 398, 401, 401, 408, 412, 412, 415, 416, 416, 419, 421, 425, 433, 433, 456, 456, 458, 464, 465, 468, 468, 470, 486, 486, 487, 491, 491, 500, 555, 562, 581, 581, 581, 582, 586, 588, 588, 591, 599, 600, 600, 604, 604, 605, 605, 610, 616, 618, 619, 619, 624, 625, 625, 629, 958, 962, 962, 965, 969, 969, 969, 971, 1015, 1019, 1019, 1020, 1027, 1038, 1038, 1054, 1086, 1086, 1088, 1089, 1089, 1090, 1090, 1109, 1115, 1117, 1117, 1122, 1143, 1143, 1157, 1162], "highest_longitudinal_frequency_at_gamma_cm-1": 1164, "frequencies_at_zone_boundary_cm-1": {"X": [25, 25, 28, 28, 39, 39, 46, 46, 51, 51, 55, 55, 61, 61, 62, 62, 64, 64, 66, 66, 71, 71, 79, 79, 80, 80, 83, 83, 87, 87, 91, 91, 94, 94, 96, 96, 99, 99, 100, 100, 104, 104, 107, 107, 108, 108, 112, 112, 114, 114, 117, 117, 120, 120, 121, 121, 126, 126, 127, 127, 129, 129, 132, 132, 134, 134, 138, 138, 141, 141, 161, 161, 172, 172, 174, 174, 178, 178, 180, 180, 182, 182, 184, 184, 188, 188, 202, 202, 218, 218, 232, 232, 242, 242, 253, 253, 302, 302, 309, 309, 312, 312, 349, 349, 392, 392, 400, 400, 409, 409, 413, 413, 414, 414, 419, 419, 426, 426, 435, 435, 459, 459, 464, 464, 466, 466, 469, 469, 487, 487, 492, 492, 500, 500, 557, 557, 581, 581, 582, 582, 587, 587, 590, 590, 600, 600, 602, 602, 604, 604, 608, 608, 617, 617, 621, 621, 624, 624, 628, 628, 960, 960, 964, 964, 969, 969, 971, 971, 1016, 1016, 1024, 1024, 1030, 1030, 1049, 1049, 1086, 1086, 1088, 1088, 1089, 1089, 1115, 1115, 1119, 1119, 1127, 1127, 1149, 1149, 1158, 1158], "M": [28, 28, 32, 32, 40, 40, 42, 42, 51, 51, 54, 54, 61, 61, 61, 61, 65, 65, 65, 65, 67, 67, 78, 78, 82, 82, 86, 86, 86, 86, 88, 88, 90, 90, 95, 95, 102, 102, 105, 105, 106, 106, 106, 106, 110, 110, 115, 115, 116, 116, 117, 117, 118, 118, 121, 121, 125, 125, 129, 129, 129, 129, 133, 133, 136, 136, 137, 137, 138, 138, 161, 161, 172, 172, 174, 174, 175, 175, 181, 181, 183, 183, 184, 184, 186, 186, 202, 202, 221, 221, 232, 232, 242, 242, 249, 249, 298, 298, 311, 311, 312, 312, 349, 349, 392, 392, 401, 401, 404, 404, 410, 410, 416, 416, 421, 421, 422, 422, 436, 436, 464, 464, 464, 464, 466, 466, 466, 466, 489, 489, 493, 493, 500, 500, 555, 555, 582, 582, 582, 582, 588, 588, 590, 590, 600, 600, 601, 601, 605, 605, 607, 607, 617, 617, 621, 621, 625, 625, 628, 628, 961, 961, 962, 962, 970, 970, 971, 971, 1016, 1016, 1022, 1022, 1036, 1036, 1044, 1044, 1085, 1085, 1090, 1090, 1096, 1096, 1117, 1117, 1126, 1126, 1127, 1127, 1143, 1143, 1152, 1152], "Z": [31, 31, 38, 38, 46, 46, 46, 46, 49, 49, 50, 50, 52, 52, 60, 60, 69, 69, 72, 72, 74, 74, 82, 82, 84, 84, 85, 85, 86, 86, 92, 92, 95, 95, 98, 98, 98, 98, 102, 102, 103, 103, 105, 105, 108, 108, 108, 108, 110, 110, 119, 119, 120, 120, 121, 121, 125, 125, 127, 127, 128, 128, 131, 131, 134, 134, 138, 138, 139, 139, 157, 157, 168, 168, 169, 169, 172, 172, 178, 178, 184, 184, 188, 188, 190, 190, 203, 203, 219, 219, 234, 234, 236, 236, 262, 262, 300, 300, 303, 303, 311, 311, 350, 350, 392, 392, 403, 403, 408, 408, 412, 412, 417, 417, 418, 418, 427, 427, 440, 440, 459, 459, 461, 461, 463, 463, 469, 469, 487, 487, 494, 494, 502, 502, 557, 557, 584, 584, 585, 585, 586, 586, 587, 587, 603, 603, 603, 603, 604, 604, 607, 607, 616, 616, 621, 621, 622, 622, 628, 628, 964, 964, 966, 966, 967, 967, 971, 971, 1016, 1016, 1025, 1025, 1032, 1032, 1061, 1061, 1088, 1088, 1089, 1089, 1089, 1089, 1111, 1111, 1121, 1121, 1131, 1131, 1139, 1139, 1155, 1155], "R": [31, 31, 33, 33, 43, 43, 46, 46, 51, 51, 51, 51, 53, 53, 63, 63, 70, 70, 70, 70, 76, 76, 79, 79, 83, 83, 85, 85, 89, 89, 92, 92, 94, 94, 95, 95, 97, 97, 97, 97, 105, 105, 107, 107, 107, 107, 110, 110, 113, 113, 118, 118, 123, 123, 124, 124, 125, 125, 126, 126, 129, 129, 132, 132, 133, 133, 137, 137, 140, 140, 144, 144, 167, 167, 169, 169, 173, 173, 181, 181, 185, 185, 188, 188, 189, 189, 202, 202, 218, 218, 234, 234, 242, 242, 256, 256, 302, 302, 302, 302, 312, 312, 350, 350, 392, 392, 403, 403, 405, 405, 413, 413, 416, 416, 422, 422, 423, 423, 436, 436, 459, 459, 461, 461, 467, 467, 469, 469, 491, 491, 494, 494, 501, 501, 555, 555, 584, 584, 585, 585, 586, 586, 587, 587, 602, 602, 603, 603, 604, 604, 607, 607, 616, 616, 621, 621, 624, 624, 627, 627, 964, 964, 966, 966, 967, 967, 970, 970, 1017, 1017, 1026, 1026, 1032, 1032, 1048, 1048, 1085, 1085, 1086, 1086, 1102, 1102, 1115, 1115, 1122, 1122, 1129, 1129, 1143, 1143, 1148, 1148], "A": [35, 35, 35, 35, 44, 44, 48, 48, 48, 48, 48, 48, 54, 54, 55, 55, 70, 70, 70, 70, 78, 78, 79, 79, 84, 84, 84, 84, 84, 84, 92, 92, 92, 92, 93, 93, 99, 99, 101, 101, 103, 103, 103, 103, 106, 106, 114, 114, 118, 118, 118, 118, 122, 122, 126, 126, 126, 126, 126, 126, 127, 127, 132, 132, 136, 136, 136, 136, 139, 139, 143, 143, 168, 168, 168, 168, 170, 170, 181, 181, 186, 186, 187, 187, 187, 187, 202, 202, 222, 222, 238, 238, 238, 238, 251, 251, 302, 302, 302, 302, 312, 312, 349, 349, 392, 392, 406, 406, 406, 406, 412, 412, 415, 415, 424, 424, 424, 424, 429, 429, 461, 461, 462, 462, 467, 467, 467, 467, 496, 496, 497, 497, 497, 497, 553, 553, 585, 585, 585, 585, 585, 585, 588, 588, 602, 602, 604, 604, 604, 604, 606, 606, 617, 617, 623, 623, 623, 623, 625, 625, 964, 964, 967, 967, 967, 967, 969, 969, 1017, 1017, 1029, 1029, 1029, 1029, 1039, 1039, 1091, 1091, 1091, 1091, 1101, 1101, 1117, 1117, 1125, 1125, 1134, 1134, 1139, 1139, 1139, 1139]}, "dispersion_cm-1": {"(ζ, 0, 0)": {"ζ = 0": [0, 0, 0, 24, 44, 45, 46, 49, 52, 52, 55, 58, 62, 63, 63, 63, 63, 70, 71, "…", 1139, 1143, 1155, 1157, 1162], "ζ = 1/4*": [13, 15, 19, 28, 39, 44, 47, 49, 51, 53, 55, 56, 61, 62, 63, "…", 1138, 1142, 1155, 1156, 1160], "ζ = 1/2": [25, 25, 28, 28, 39, 39, 46, 46, 51, 51, 55, 55, 61, 61, 62, 62, 64, 64, 66, 66, 71, 71, 79, 79, 80, 80, 83, 83, 87, 87, "…", 1115, 1115, 1119, 1119, 1127, 1127, 1149, 1149, 1158, 1158]}, "(ζ, ζ, 0)": {"ζ = 0": [0, 0, 0, 24, 44, 45, 46, 49, 52, 52, 55, 58, 62, 63, 63, 63, 63, 70, 71, "…", 1139, 1143, 1155, 1157, 1162], "ζ = 1/4*": [13, 20, 26, 34, 36, 42, 44, 50, 51, 52, 53, 57, 61, 61, 61, "…", 1137, 1141, 1152, 1153, 1158], "ζ = 1/2": [29, 29, 32, 32, 40, 40, 42, 42, 51, 51, 54, 54, 61, 61, 61, 61, 65, 65, 65, 65, 67, 67, 78, 78, 82, 82, 86, 86, 86, 86, "…", 1117, 1117, 1126, 1126, 1127, 1127, 1143, 1143, 1152, 1152]}, "(0, 0, ζ)": {"ζ = 0": [0, 0, 0, 24, 44, 45, 46, 46, 52, 52, 55, 55, 62, 63, 63, 63, 63, 70, 71, 71, 71, 73, "…", 1122, 1131, 1143, 1143, 1157, 1164], "ζ = 1/4*": [17, 17, 33, 36, 43, 46, 46, 47, 48, 48, 51, 51, 57, 57, 59, 65, 65, 68, 71, 74, 74, "…", 1126, 1132, 1141, 1141, 1155, 1160], "ζ = 1/2": [31, 31, 38, 38, 46, 46, 46, 46, 49, 49, 50, 50, 52, 52, 60, 60, 69, 69, 72, 72, 74, 74, 82, 82, 84, 84, 85, 85, 86, 86, 92, 92, "…", 1111, 1111, 1121, 1121, 1131, 1131, 1139, 1139, 1155, 1155]}}, "density_of_states": {"bin_width_cm-1": 100, "percent_of_modes": [20, 25, 6, 5, 14, 6, 8, 0, 0, 4, 7, 5]}, "mean_frequency_cm-1": 400, "mean_frequency_by_element_cm-1": {"Sn": 114, "S": 665, "O": 461}, "debye_temperature_of_the_mean_frequency_K": 768, "widest_gap_cm-1": 329, "branch_groups": [{"branches": 86, "range_cm-1": [0, 192], "kinetic_energy_percent": {"Sn": 51, "O": 41}}, {"branches": 2, "range_cm-1": [200, 203], "kinetic_energy_percent": {"Sn": 89}}, {"branches": 8, "range_cm-1": [217, 264], "kinetic_energy_percent": {"O": 73, "Sn": 18}}, {"branches": 6, "range_cm-1": [298, 312], "kinetic_energy_percent": {"O": 94}}, {"branches": 2, "range_cm-1": [347, 355], "kinetic_energy_percent": {"O": 96}}, {"branches": 24, "range_cm-1": [391, 471], "kinetic_energy_percent": {"O": 97}}, {"branches": 6, "range_cm-1": [486, 504], "kinetic_energy_percent": {"O": 93}}, {"branches": 2, "range_cm-1": [553, 562], "kinetic_energy_percent": {"O": 96}}, {"branches": 8, "range_cm-1": [581, 591], "kinetic_energy_percent": {"O": 76, "S": 24}}, {"branches": 16, "range_cm-1": [599, 629], "kinetic_energy_percent": {"O": 79, "S": 21}}, {"branches": 8, "range_cm-1": [958, 972], "kinetic_energy_percent": {"O": 91}}, {"branches": 8, "range_cm-1": [1015, 1065], "kinetic_energy_percent": {"O": 64, "S": 36}}, {"branches": 16, "range_cm-1": [1083, 1164], "kinetic_energy_percent": {"O": 55, "S": 45}}], "zero_point_energy_meV_per_atom": 74.4, "vibrational_free_energy_meV_per_atom": {"50 K": 74, "100 K": 71, "200 K": 57, "298 K": 35, "600 K": -65, "1000 K": -251}, "vibrational_entropy_J_per_K_mol_atoms": {"50 K": 3.4, "100 K": 8.9, "200 K": 17.6, "298 K": 24.3, "600 K": 38.5, "1000 K": 50.3}, "isochoric_heat_capacity_J_per_K_mol_atoms": {"50 K": 5.7, "100 K": 10.2, "200 K": 15.1, "298 K": 18.0, "600 K": 22.3, "1000 K": 23.8}, "isochoric_specific_heat_at_298_K_J_per_g_K": 0.413, "mean_on_site_force_constant_N_per_m": {"Sn": 135, "S": 1169, "O": 298}, "rms_displacement_along_one_axis_at_298_K_Å": {"Sn": 0.121, "S": 0.114, "O": 0.14}, "rms_displacement_along_one_axis_at_0_K_Å": {"Sn": 0.042, "S": 0.047, "O": 0.068}, "rms_displacement_by_axis_at_298_K_Å": {"Sn": {"c": 0.113, "perpendicular to c": 0.126}, "S": {"c": 0.103, "perpendicular to c": 0.118}, "O": {"c": 0.136, "perpendicular to c": 0.143}}}, "ground_state": {"method": "r²SCAN", "program": "dft", "energy_above_hull_meV_per_atom": 164, "magnetic_order": "none"}, "notes_on_the_results": {"notes": ["The zone's boundary is listed only where a wave doubles the cell. The softest mode there has 69% of its kinetic energy on Sn and 21% on O, and moves the atoms mostly perpendicular to c.", "The remaining notes are on the crystal's structure and ground state.", "Learned potentials relaxed some other structures of this formula and put them higher, and DFT didn't calculate them, so one may still be lower."]}, "run_times": {"this_property": ["r²SCAN single point, 219 runs: from 25 s (64 atoms, 16 k-points) to 3.2 min (128 atoms, 8 k-points) on 16 vCPUs, summing to 5.6 h.", "r²SCAN DFPT permittivity and Born charges with their ground state (64 atoms, 3×3×3 k-mesh, further k-points of its own for the field's response): 64 s on 16 vCPUs (Intel Xeon).", "phonopy, phonon spectrum and thermal properties from given force constants (64 atoms): 24 s on 4 vCPUs (Intel Xeon).", "phonopy, phonon density of states from given force constants (64 atoms): 3 s on 4 vCPUs (Intel Xeon).", "phonopy, phonon dispersion from given force constants (64 atoms): 4 s on 4 vCPUs (Intel Xeon).", "Together these used 90 vCPU-hours."]}}